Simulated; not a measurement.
{"formula": "Ba2FeSbO6", "space_group": "Fm-3m", "property": "Bader charges", "method": {"name": "r²SCAN+U (U = 2.5 eV on Fe), with Bader's analysis of the density", "program": "our DFT code", "known_error": "In our tests on over 100 crystals, our DFT code's and VASP's mean charges of an element differed by 0.01 e in the median, and by about 0.3 e at most, in perchlorates, where our DFT code's match a calculation with all the electrons."}, "notes": ["A Bader charge is not an oxidation state: in a salt it's usually smaller, and in an alloy it also counts how the atoms share the space.", "Our own script averages the atoms' charges, and gives any maximum of the density on a bond between two like atoms of a non-metal or metalloid to those atoms.", "The values leave out spin–orbit coupling.", "The remaining notes are on the crystal's structure and ground state.", "In our tests on oxides, the gap in r²SCAN with a U missed measured ones by 0.5 eV on average, and was about as often too wide as too narrow.", "r²SCAN+U can choose the wrong magnetic order, or give one to a crystal that really has none."], "values": {"mean_charges_e": {"Ba": 1.58, "Fe": 1.96, "Sb": 3.0, "O": -1.35}, "mean_basin_volumes_Å3": {"Ba": 20.8, "Fe": 7.7, "Sb": 8.8, "O": 12.6}}, "structure": {"cell": {"a": 8.111}, "sites": [["Ba", "8c", 0.25, 0.25, 0.25], ["Fe", "4a", 0, 0, 0], ["Sb", "4b", 0.5, 0.5, 0.5], ["O", "24e", 0.253, 0, 0]], "relaxed_in": "r²SCAN+U (U = 2.5 eV on Fe)", "starting_structure": "a calculated one from the Alexandria database"}, "ground_state": {"method": "r²SCAN+U", "program": "our DFT code", "energy_above_hull_meV_per_atom": 0, "magnetic_order": "antiferromagnetic"}, "run_times": {"this_property": ["Our DFT code, r²SCAN+U single point with Bader charges (20 atoms, 150 k-points, spin-polarised): 22 s on 16 vCPUs (AMD EPYC)."]}}